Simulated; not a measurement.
{"formula": "GaSb3(PO4)6", "space_group": "R3", "property": "piezoelectric response", "method": {"name": "r²SCAN, from the Berry phases and stresses of strained cells, the Born charges and the vibrations at Γ, at 0 K", "program": "dft", "known_error": "In our tests of r²SCAN on three crystals like wurtzite, d₃₃ was 2 to 20% from the measured one, and a soft crystal's coefficients, or those whose electrons' and atoms' parts largely cancel, can be much further off."}, "notes": ["The coefficients are the independent ones of one domain, in Voigt's notation, with x along a and y in the plane of a and b. e is for a held strain, and d for a free crystal. Both change sign in the inverted crystal.", "The values leave out spin–orbit coupling.", "The remaining notes are on the crystal's structure and ground state.", "The gap in r²SCAN is typically 20 to 30% too narrow, by our tests."], "caution": "Some of these results are doubtful; see the notes after them.", "values": {"largest_longitudinal_e_C_per_m2": 0.08, "largest_longitudinal_d_pC_per_N": 0.5, "largest_shear_d_pC_per_N": 0.6, "size_of_hydrostatic_d_pC_per_N": 0.9, "largest_longitudinal_g_mV_m_per_N": 8.4, "largest_thickness_coupling_k2_percent": 0.1, "largest_shear_thickness_coupling_k2_percent": 0.0, "largest_clamped_film_e31f_C_per_m2": 0.03, "largest_harvesting_figure_GPa": 0.02, "e_C_per_m2": {"e11": 0.01, "e14": 0.0, "e15": -0.04, "e22": -0.02, "e31": -0.06, "e33": -0.07}, "d_pC_per_N": {"d11": 0.1, "d14": 0.0, "d15": -0.6, "d22": -0.1, "d31": -0.2, "d33": -0.4}, "elastic_constants_GPa": {"C11": 139, "C12": 18.4, "C13": 53.6, "C33": 119, "C44": 58.4, "C14": -7.9, "C15": -3.1}}, "structure": {"cell": {"a": 8.265, "c": 22.303}, "sites": [["Ga", "3a", 0, 0, 0.0005], ["Sb", "3a", 0, 0, 0.21], ["Sb", "3a", 0, 0, 0.5082], ["Sb", "3a", 0, 0, 0.7161], ["P", "9b", 0.0043, 0.7096, 0.6086], ["P", "9b", 0.0499, 0.3808, 0.7745], ["O", "9b", 0.007, 0.1975, 0.0504], ["O", "9b", 0.0347, 0.8322, 0.9491], ["O", "9b", 0.0833, 0.8608, 0.5587], ["O", "9b", 0.0885, 0.8651, 0.2596], ["O", "9b", 0.1468, 0.6846, 0.334], ["O", "9b", 0.1658, 0.467, 0.4371], ["O", "9b", 0.1926, 0.4424, 0.8269], ["O", "9b", 0.1952, 0.4452, 0.1244]], "relaxed_in": "r²SCAN", "starting_structure": "a guess, made by putting other elements into another crystal's structure, and relaxing or resizing it with learned potentials"}, "ground_state": {"method": "r²SCAN", "program": "dft", "energy_above_hull_meV_per_atom": 0, "magnetic_order": "none"}, "notes_on_the_results": {"notes": ["The longitudinal e is largest in size along (x, y, z) = (0.12, 0.63, 0.76), at −0.08 C/m². Of that, −0.02 comes from the electrons with the atoms held, and −0.06 from the atoms' shifts, to which the vibration at 245 cm⁻¹ (76% O and 20% Sb, by kinetic energy) gives −0.07.", "A plate's most nearly longitudinal thickness vibration has a coupling k² of up to 0.1%, with the plate's normal along c. Along it, the static permittivity with the cell held is 6.5, and the stiffness against stretching is 119 GPa. A shear thickness vibration's k² is under 0.1% in any cut.", "In a film that its substrate holds in the plane, the transverse coefficient e₃₁,f, which is the charge on its faces for a stretch in the plane, is up to 0.03 C/m² in size, with the film's normal along (x, y, z) = (0.52, 0.11, 0.85). The harvesting figure e₃₁,f²/ε is under 0.1 GPa.", "In size, the largest longitudinal d is 0.5 pC/N, along (x, y, z) = (0.15, 0.68, 0.72). The largest voltage coefficient g of a plate with electrodes on its faces, which is d over the free crystal's permittivity, both along its normal, is 8.4 mV m/N, along (x, y, z) = (0.15, 0.68, 0.71). The largest shear coefficient of any cut is 0.6 pC/N in size, with the field along (x, y, z) = (0.71, 0.71, 0.02), and the shear in a plane that contains the field. The hydrostatic coefficient, which is the polarisation that an equal pressure on all sides gives, is 0.9 pC/N in size. For a field along the polar axis, in whichever sense gives the larger result, the least of the three principal strain coefficients is 0.2 pC/N. That is no further from zero than its error of 0.8 pC/N, so its sign isn't settled.", "No total e here reaches 0.1 C/m², and two programs' values can differ by 0.02 C/m², so e and the figures that follow from it are rough."]}, "run_times": {"this_property": ["r²SCAN DFPT Γ-point phonons, permittivity and Born charges with their ground state (34 atoms, 25 k-points, further k-points of its own for the field's response): 3.7 min on 16 vCPUs (Intel Xeon).", "r²SCAN single point with Berry-phase polarisation (34 atoms, 3×3×3 k-mesh): 13 s on 4 vCPUs (AMD EPYC).", "r²SCAN single point with Berry-phase polarisation, 4 runs (34 atoms, 3×3×3 k-mesh): 10 to 17 s each on 16 vCPUs, summing to 55 s.", "Together these used 74 vCPU-minutes."]}}